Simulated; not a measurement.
{"series": "Permittivity and gap: perovskite BaTiO₃ with 4 M for Ba and 4 Al for Ti in 8 formula units, with its cations in a quasi-random order, stress-free", "what_changes": "M", "about": "These values are gathered from the members' own records, and the series may have further members that aren't given here. A pair of members is compared in the methods that have both. The methods disagree on it if two put it in opposite orders, each by more than any stated margin, and it's otherwise too close to tell if one is within that margin. Signs are counted likewise. A percentage is null where the mean size is within the margin. Agreement between methods doesn't show that they're right.", "quantities": [{"quantity": "1000 over the mean static permittivity", "methods_and_checks": ["DFT in VASP at 0 K, in small ordered cells, from structures that the learned potential PET-MAD proposed. Each functional has its own relaxations. A ferroelectric cell's permittivity is that of one frozen domain. So a dopant or strain that makes it more polar can lower it here, and yet raise it at room temperature, by bringing the Curie point nearer. No such permittivity has a check against measurements. Of the checks against measurements that bear on such cells, r²SCAN+rVV10 passed 2 and missed 3, as the members' records say. It missed the check of changes with doping and alloying. A doped cell is one arrangement in one shape of cell, either of which can decide the sign of a change."], "members": [{"member": "La", "note": "As the cell repeats, its added La and Al atoms form an endless network of sites under 4 Å apart. By formal charges, its ions' shifts give a polarisation in µC/cm² of 1.5 in r²SCAN+rVV10, 0.8 in PBEsol and 1 in the LDA. Its own record lists a doubt.", "r²SCAN+rVV10": 15.9, "PBEsol": 12.3, "LDA": 16.1}, {"member": "Nd", "note": "As the cell repeats, its added Nd and Al atoms form an endless network of sites under 4 Å apart. By formal charges, its ions' shifts give a polarisation in µC/cm² of 0.9 in r²SCAN+rVV10, 1.9 in PBEsol and 1.7 in the LDA.", "r²SCAN+rVV10": 16.3, "PBEsol": 16.1, "LDA": 19.8}, {"member": "Y", "note": "As the cell repeats, its added Y and Al atoms form an endless network of sites under 4 Å apart. Its own record lists a doubt."}]}, {"quantity": "the permittivity between fields of ±1 MV/cm along the most polarisable axis", "methods_and_checks": ["DFT in VASP at 0 K, in small ordered cells, from structures that the learned potential PET-MAD proposed. Each functional has its own relaxations. Of the checks against measurements that bear on such cells, r²SCAN+rVV10 passed none and missed 1, as the members' records say. A doped cell is one arrangement in one shape of cell, either of which can decide the sign of a change."], "members": [{"member": "La", "note": "As the cell repeats, its added La and Al atoms form an endless network of sites under 4 Å apart. Its own record lists a doubt.", "r²SCAN+rVV10": 75.3, "PBEsol": 105.0, "LDA": 76.9}, {"member": "Nd", "note": "As the cell repeats, its added Nd and Al atoms form an endless network of sites under 4 Å apart.", "r²SCAN+rVV10": 74.1, "PBEsol": 68.8, "LDA": 55.7}, {"member": "Y", "note": "As the cell repeats, its added Y and Al atoms form an endless network of sites under 4 Å apart. Its own record lists a doubt."}]}, {"quantity": "the gap, in eV", "methods_and_checks": ["DFT in VASP at 0 K, in small ordered cells, from structures that the learned potential PET-MAD proposed. Each functional has its own relaxations, but for the hybrids and any G₀W₀, which are on the r²SCAN+rVV10 structures. Of the checks against measurements that bear on such cells, HSE06 passed 1 and missed none, as the members' records say. A doped cell is one arrangement in one shape of cell, either of which can decide the sign of a change."], "members": [{"member": "La", "note": "As the cell repeats, its added La and Al atoms form an endless network of sites under 4 Å apart. Its own record lists a doubt.", "r²SCAN+rVV10": 2.58, "PBEsol": 2.24, "LDA": 2.23, "HSE06": 3.72, "dielectric-dependent hybrid": 3.83}, {"member": "Nd", "note": "As the cell repeats, its added Nd and Al atoms form an endless network of sites under 4 Å apart.", "r²SCAN+rVV10": 2.67, "PBEsol": 2.37, "LDA": 2.36, "HSE06": 3.83, "dielectric-dependent hybrid": 3.96}, {"member": "Y", "note": "As the cell repeats, its added Y and Al atoms form an endless network of sites under 4 Å apart. Its own record lists a doubt.", "r²SCAN+rVV10": 2.85, "PBEsol": 2.52, "LDA": 2.49, "HSE06": 4.02, "dielectric-dependent hybrid": 4.22}], "agreement": {"margin": 0.02, "all methods": {"on_each_member's_sign": {"agree": 3, "disagree": 0}, "on_each_pair's_order": {"agree": 3, "disagree": 0}}, "PBEsol against r²SCAN+rVV10": {"on_each_member's_sign": {"agree": 3, "disagree": 0}, "on_each_pair's_order": {"agree": 3, "disagree": 0}, "mean_difference": -0.323, "mean_absolute_difference_as_percent_of_the_mean_size": 12.0, "mean_absolute_difference_in_changes_between_members_as_percent_of_their_mean_size": 14.8}, "LDA against r²SCAN+rVV10": {"on_each_member's_sign": {"agree": 3, "disagree": 0}, "on_each_pair's_order": {"agree": 3, "disagree": 0}, "mean_difference": -0.34, "mean_absolute_difference_as_percent_of_the_mean_size": 12.6, "mean_absolute_difference_in_changes_between_members_as_percent_of_their_mean_size": 18.5}, "HSE06 against r²SCAN+rVV10": {"on_each_member's_sign": {"agree": 3, "disagree": 0}, "on_each_pair's_order": {"agree": 3, "disagree": 0}, "mean_difference": 1.16, "mean_absolute_difference_as_percent_of_the_mean_size": 42.8, "mean_absolute_difference_in_changes_between_members_as_percent_of_their_mean_size": 11.1}, "dielectric-dependent hybrid against r²SCAN+rVV10": {"on_each_member's_sign": {"agree": 3, "disagree": 0}, "on_each_pair's_order": {"agree": 3, "disagree": 0}, "mean_difference": 1.3, "mean_absolute_difference_as_percent_of_the_mean_size": 48.3, "mean_absolute_difference_in_changes_between_members_as_percent_of_their_mean_size": 44.4}}}]}